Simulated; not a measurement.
{"material": "Ag(001) on Ti-ended Ti₂AlN(0001) (211 MAX structure)", "family": "metal films on conducting carbides and nitrides", "design": {"metal": "Ag(001)", "substrate": "Ti2AlN(0001):Ti"}, "interface": "Ag(001) on Ti-ended Ti₂AlN(0001) (211 MAX structure)", "metal_structure": "fcc", "model": "A clean film on a clean face, at 0 K. It is strained to a common cell with at least six of its atoms to a layer, and never to a smaller one or a multiple of that, even where the two lattices match, so it usually meets the face at many different sites. The work of adhesion is the work to part them, or twice the metal's surface energy if that is less. The contact angle follows from it by the Young–Dupré equation.", "method": "r²SCAN+rVV10 with PAW at 450 eV, in the DFT code. The learned potential PET-MAD searched for the face's reconstruction and the film's placing, and DFT relaxed the lowest that it found, with the ceramic's lower half held and the film's outer layers rigid. There is no dipole correction. Each material's crystal and surface energy, and an insulator's band edges, were calculated once beforehand, and aren't among this design's timed runs.", "check_against_measurements": {"summary": "The work of adhesion was compared with published wetting, mostly read at second hand (Samsonov 1980, Xiao 1996, Nicholas 1998, Frage 2002, and others). Nearly all is of liquid drops, whose works were divided by 0.78, the median ratio of the liquids' measured tensions to the calculated surface energies. Only six pairs on these crystals were scored, too few for a verdict. Changes between Ag, Cu, Co and Ni on TiN were 0.89 J/m² off, against 1.68 for predicting none. The one change of substrate was 2.7 J/m² off, against a single doubtful angle for Co on ZrN, so the least change is supported only for a change of metal. On TiN and TiC, Ag, Cu, Co and Sn came out 0.5 to 1.2 J/m² too high. Pairs that reacted in the laboratory or were disputed were left out, though some are allowed here, such as Co on TiC. The angle was not scored, and the height is unchecked. Those six are all on the rock salt structure. Two that were found later, Cu on Mo₂C and Ag on Ti₂SnC, were missed by 0.1 and 0.2 J/m². The second was calculated to wet fully, so its value is just twice silver's surface energy. The other structures are unchecked, as are films of Sb, Bi and compounds.", "properties": {"work of adhesion": {"bar": "missed, with an error in a change of 1.30 J/m² where at most 0.45 was allowed, on 4 independent changes where 8 were needed", "least_change_taken_as_resolved": "1.5 J/m²"}}}, "warnings": ["This face's ending names its highest atoms, or an ionic crystal's highest cation, which needn't make up its whole outer plane."], "work_of_adhesion_J_per_m2": 2.59, "work_to_part_J_per_m2": 3.17, "work_to_part_before_sides_relax_J_per_m2": 3.31, "work_to_part_by_PET_MAD_J_per_m2": 3.05, "given_back_as_sides_relax_J_per_m2": {"film": 0.11, "ceramic": 0.03}, "contact_angle_degrees": 0, "metal_surface_energy_J_per_m2": 1.29, "ceramic_surface_energy_mean_of_both_faces_J_per_m2": 2.55, "first_layer_above_highest_ceramic_atom_angstrom": 2.3, "first_layer_to_nearest_ceramic_atom": {"Ag–Al": {"least_angstrom": 6.99, "mean_angstrom": 7.02, "film_atoms": 11, "film_atoms_near_the_least": 11, "near_means_within_angstrom": 0.35}, "Ag–Ti": {"least_angstrom": 2.61, "mean_angstrom": 2.71, "film_atoms": 11, "film_atoms_near_the_least": 11, "near_means_within_angstrom": 0.35}, "Ag–N": {"least_angstrom": 3.5, "mean_angstrom": 3.65, "film_atoms": 11, "film_atoms_near_the_least": 11, "near_means_within_angstrom": 0.35}}, "in_the_top_angstrom_of_a_cell_of_the_bare_face": "1 Ti", "area_angstrom2": 91.7, "film_principal_strains": [0.0309, -0.026], "angle_as_laid_between_film_shortest_in_plane_bond_and_face_shortest_repeat_degrees": 13.9, "k_mesh": [3, 3, 1], "crystals": ["Ti₂AlN is indexed in P63/mmc, with a = 2.971 Å, c = 13.601 Å, as DFT relaxed it. It started from the Materials Project's entry mp-4978, which PET-MAD relaxed first."], "structure_relaxed_by_PET_MAD": {"cell_angstrom": [[-8.913, 0.0, 0.0], [2.971, -10.292, 0.0], [0.0, 0.0, 30.976]], "elements": ["Al", "Al", "Al", "Al", "Al", "Al", "Al", "Al", "Al", "Al", "Al", "Al", "Ti", "Ti", "Ti", "Ti", "Ti", "Ti", "Ti", "Ti", "Ti", "Ti", "Ti", "Ti", "N", "N", "N", "N", "N", "N", "N", "N", "N", "N", "N", "N", "Ti", "Ti", "Ti", "Ti", "Ti", "Ti", "Ti", "Ti", "Ti", "Ti", "Ti", "Ti", "Al", "Al", "Al", "Al", "Al", "Al", "Al", "Al", "Al", "Al", "Al", "Al", "Ti", "Ti", "Ti", "Ti", "Ti", "Ti", "Ti", "Ti", "Ti", "Ti", "Ti", "Ti", "N", "N", "N", "N", "N", "N", "N", "N", "N", "N", "N", "N", "Ti", "Ti", "Ti", "Ti", "Ti", "Ti", "Ti", "Ti", "Ti", "Ti", "Ti", "Ti", "Ag", "Ag", "Ag", "Ag", "Ag", "Ag", "Ag", "Ag", "Ag", "Ag", "Ag", "Ag", "Ag", "Ag", "Ag", "Ag", "Ag", "Ag", "Ag", "Ag", "Ag", "Ag", "Ag", "Ag", "Ag", "Ag", "Ag", "Ag", "Ag", "Ag", "Ag", "Ag", "Ag", "Ag", "Ag", "Ag", "Ag", "Ag", "Ag", "Ag", "Ag", "Ag", "Ag", "Ag"], "positions_angstrom": [[-4.456, -6.004, 5.5], [-5.942, -3.431, 5.5], [-7.427, -0.858, 5.5], [-1.485, -6.004, 5.5], [-2.971, -3.431, 5.5], [-4.456, -0.858, 5.5], [-2.971, -8.576, 5.5], [1.486, -6.004, 5.5], [0.0, -3.431, 5.5], [-1.485, -0.858, 5.5], [0.0, -8.576, 5.5], [-5.942, -8.576, 5.5], [-2.971, -6.861, 7.725], [-4.456, -4.288, 7.725], [-5.942, -1.715, 7.725], [0.0, -6.861, 7.725], [-1.485, -4.288, 7.725], [-2.971, -1.715, 7.725], [-1.485, -9.434, 7.725], [-5.942, -6.861, 7.725], [-7.427, -4.288, 7.725], [0.0, -1.715, 7.725], [1.486, -9.434, 7.725], [-4.456, -9.434, 7.725], [-4.456, -7.719, 8.906], [-5.942, -5.146, 8.906], [-7.427, -2.573, 8.906], [-1.485, -7.719, 8.906], [-2.971, -5.146, 8.906], [-4.456, -2.573, 8.906], [-5.942, -0.0, 8.906], [1.486, -7.719, 8.906], [0.0, -5.146, 8.906], [-1.485, -2.573, 8.906], [-2.971, -0.0, 8.906], [0.0, -0.0, 8.906], [-4.456, -6.003, 10.068], [-5.942, -3.43, 10.068], [-7.427, -0.858, 10.068], [-1.485, -6.003, 10.068], [-2.971, -3.43, 10.068], [-4.456, -0.858, 10.068], [-2.971, -8.576, 10.068], [1.486, -6.003, 10.068], [0.0, -3.43, 10.068], [-1.486, -0.858, 10.068], [0.0, -8.576, 10.068], [-5.942, -8.576, 10.068], [-2.972, -6.867, 12.295], [-4.45, -4.283, 12.292], [-5.943, -1.706, 12.3], [-0.001, -6.865, 12.293], [-1.481, -4.287, 12.296], [-2.968, -1.707, 12.3], [-1.491, -9.434, 12.3], [-5.942, -6.866, 12.293], [-7.425, -4.284, 12.293], [0.0, -1.71, 12.304], [1.483, -9.434, 12.301], [-4.464, -9.437, 12.304], [-4.449, -6.003, 14.527], [-5.928, -3.425, 14.532], [-7.437, -0.863, 14.57], [-1.487, -6.015, 14.535], [-2.952, -3.425, 14.536], [-4.454, -0.855, 14.551], [-2.993, -8.591, 14.557], [1.482, -6.012, 14.522], [0.01, -3.435, 14.548], [-1.479, -0.856, 14.561], [-0.014, -8.585, 14.544], [-5.952, -8.58, 14.553], [-4.479, -7.719, 15.698], [-5.913, -5.128, 15.648], [-7.424, -2.59, 15.699], [-1.526, -7.741, 15.699], [-2.954, -5.142, 15.669], [-4.433, -2.56, 15.674], [-5.971, -0.018, 15.718], [1.472, -7.71, 15.695], [0.005, -5.164, 15.682], [-1.466, -2.575, 15.689], [-2.975, 0.004, 15.706], [-0.009, -0.007, 15.72], [-3.01, -6.855, 16.832], [-4.397, -4.258, 16.819], [-5.938, -1.753, 16.84], [-0.049, -6.897, 16.811], [-1.455, -4.304, 16.836], [-2.94, -1.705, 16.848], [-1.532, -9.462, 16.849], [-5.956, -6.81, 16.804], [-7.397, -4.336, 16.807], [0.01, -1.741, 16.903], [1.469, -9.407, 16.845], [-4.499, -9.43, 16.896], [-4.866, -13.646, 19.25], [-8.129, -6.182, 19.21], [-5.751, -7.888, 19.22], [-6.678, -10.517, 19.251], [-7.636, -13.126, 19.209], [-8.188, -15.909, 19.208], [-9.087, -9.05, 19.184], [-10.297, -12.167, 19.212], [-2.372, -15.259, 19.201], [-11.86, -8.391, 19.181], [-3.948, -11.018, 19.23], [-3.017, -13.053, 21.342], [-3.782, -15.867, 21.492], [-4.063, -6.578, 21.283], [-4.838, -9.369, 21.403], [-5.731, -12.11, 21.416], [-6.505, -14.909, 21.325], [-7.532, -8.393, 21.388], [-8.448, -11.228, 21.33], [-9.29, -14.076, 21.289], [-10.21, -7.411, 21.315], [-11.041, -10.217, 21.306], [-4.744, -14.006, 23.439], [-8.525, -6.521, 23.439], [-5.824, -7.457, 23.439], [-6.635, -10.264, 23.439], [-7.445, -13.07, 23.439], [-8.255, -15.877, 23.439], [-9.336, -9.328, 23.439], [-10.146, -12.135, 23.439], [-2.043, -14.942, 23.439], [-12.036, -8.392, 23.439], [-3.934, -11.199, 23.439], [-2.989, -13.07, 25.476], [-3.799, -15.877, 25.476], [-4.069, -6.521, 25.476], [-4.879, -9.328, 25.476], [-5.689, -12.135, 25.476], [-6.5, -14.942, 25.476], [-7.58, -8.392, 25.476], [-8.39, -11.199, 25.476], [-9.2, -14.006, 25.476], [-10.281, -7.457, 25.476], [-11.091, -10.264, 25.476]]}, "structure_relaxed_by_DFT": {"cell_angstrom": [[-8.913, 0.0, 0.0], [2.971, -10.292, 0.0], [0.0, 0.0, 30.976]], "elements": ["Al", "Al", "Al", "Al", "Al", "Al", "Al", "Al", "Al", "Al", "Al", "Al", "Ti", "Ti", "Ti", "Ti", "Ti", "Ti", "Ti", "Ti", "Ti", "Ti", "Ti", "Ti", "N", "N", "N", "N", "N", "N", "N", "N", "N", "N", "N", "N", "Ti", "Ti", "Ti", "Ti", "Ti", "Ti", "Ti", "Ti", "Ti", "Ti", "Ti", "Ti", "Al", "Al", "Al", "Al", "Al", "Al", "Al", "Al", "Al", "Al", "Al", "Al", "Ti", "Ti", "Ti", "Ti", "Ti", "Ti", "Ti", "Ti", "Ti", "Ti", "Ti", "Ti", "N", "N", "N", "N", "N", "N", "N", "N", "N", "N", "N", "N", "Ti", "Ti", "Ti", "Ti", "Ti", "Ti", "Ti", "Ti", "Ti", "Ti", "Ti", "Ti", "Ag", "Ag", "Ag", "Ag", "Ag", "Ag", "Ag", "Ag", "Ag", "Ag", "Ag", "Ag", "Ag", "Ag", "Ag", "Ag", "Ag", "Ag", "Ag", "Ag", "Ag", "Ag", "Ag", "Ag", "Ag", "Ag", "Ag", "Ag", "Ag", "Ag", "Ag", "Ag", "Ag", "Ag", "Ag", "Ag", "Ag", "Ag", "Ag", "Ag", "Ag", "Ag", "Ag", "Ag"], "positions_angstrom": [[-4.456, -6.004, 5.5], [-5.942, -3.431, 5.5], [-7.427, -0.858, 5.5], [-1.485, -6.004, 5.5], [-2.971, -3.431, 5.5], [-4.456, -0.858, 5.5], [-2.971, -8.576, 5.5], [1.486, -6.004, 5.5], [0.0, -3.431, 5.5], [-1.485, -0.858, 5.5], [0.0, -8.576, 5.5], [-5.942, -8.576, 5.5], [-2.971, -6.861, 7.725], [-4.456, -4.288, 7.725], [-5.942, -1.715, 7.725], [0.0, -6.861, 7.725], [-1.485, -4.288, 7.725], [-2.971, -1.715, 7.725], [-1.485, -9.434, 7.725], [-5.942, -6.861, 7.725], [-7.427, -4.288, 7.725], [0.0, -1.715, 7.725], [1.486, -9.434, 7.725], [-4.456, -9.434, 7.725], [-4.456, -7.719, 8.906], [-5.942, -5.146, 8.906], [-7.427, -2.573, 8.906], [-1.485, -7.719, 8.906], [-2.971, -5.146, 8.906], [-4.456, -2.573, 8.906], [-5.942, -0.0, 8.906], [1.486, -7.719, 8.906], [0.0, -5.146, 8.906], [-1.485, -2.573, 8.906], [-2.971, -0.0, 8.906], [0.0, -0.0, 8.906], [-4.456, -6.003, 10.068], [-5.942, -3.43, 10.068], [-7.427, -0.858, 10.068], [-1.485, -6.003, 10.068], [-2.971, -3.43, 10.068], [-4.456, -0.858, 10.068], [-2.971, -8.576, 10.068], [1.486, -6.003, 10.068], [0.0, -3.43, 10.068], [-1.486, -0.858, 10.068], [0.0, -8.576, 10.068], [-5.942, -8.576, 10.068], [-2.967, -6.871, 12.295], [-4.448, -4.284, 12.292], [-5.943, -1.704, 12.299], [0.001, -6.864, 12.292], [-1.479, -4.29, 12.295], [-2.968, -1.708, 12.299], [-1.492, -9.431, 12.3], [-5.937, -6.867, 12.293], [-7.423, -4.283, 12.292], [-0.0, -1.714, 12.303], [1.482, -9.436, 12.3], [-4.462, -9.439, 12.303], [-4.445, -6.0, 14.521], [-5.926, -3.421, 14.524], [-7.433, -0.858, 14.563], [-1.485, -6.012, 14.53], [-2.947, -3.422, 14.529], [-4.453, -0.851, 14.545], [-2.99, -8.587, 14.551], [1.481, -6.008, 14.517], [0.014, -3.431, 14.541], [-1.475, -0.851, 14.554], [-0.016, -8.581, 14.539], [-5.948, -8.576, 14.546], [-4.478, -7.714, 15.713], [-5.907, -5.124, 15.664], [-7.418, -2.587, 15.715], [-1.523, -7.738, 15.718], [-2.95, -5.138, 15.688], [-4.428, -2.56, 15.691], [-5.968, -0.018, 15.734], [1.473, -7.706, 15.706], [0.009, -5.159, 15.702], [-1.458, -2.57, 15.708], [-2.973, 0.006, 15.722], [-0.005, -0.002, 15.734], [-3.006, -6.858, 16.844], [-4.385, -4.249, 16.83], [-5.934, -1.751, 16.851], [-0.05, -6.895, 16.831], [-1.448, -4.299, 16.845], [-2.93, -1.697, 16.854], [-1.533, -9.462, 16.867], [-5.958, -6.802, 16.811], [-7.388, -4.335, 16.814], [0.02, -1.73, 16.901], [1.472, -9.397, 16.849], [-4.493, -9.425, 16.9], [-4.878, -13.687, 19.236], [-8.144, -6.228, 19.223], [-5.744, -7.85, 19.217], [-6.675, -10.486, 19.226], [-7.626, -13.104, 19.19], [-8.198, -15.902, 19.19], [-9.099, -9.055, 19.175], [-10.287, -12.157, 19.193], [-2.383, -15.215, 19.19], [-11.876, -8.407, 19.175], [-3.964, -11.05, 19.208], [-3.019, -13.054, 21.297], [-3.781, -15.864, 21.457], [-4.059, -6.571, 21.248], [-4.836, -9.372, 21.357], [-5.729, -12.109, 21.368], [-6.509, -14.907, 21.291], [-7.531, -8.391, 21.349], [-8.439, -11.214, 21.288], [-9.28, -14.063, 21.249], [-10.217, -7.409, 21.273], [-11.046, -10.229, 21.264], [-4.739, -14.005, 23.36], [-8.52, -6.52, 23.36], [-5.819, -7.456, 23.36], [-6.63, -10.262, 23.36], [-7.44, -13.069, 23.36], [-8.25, -15.876, 23.36], [-9.33, -9.327, 23.36], [-10.141, -12.134, 23.36], [-2.038, -14.94, 23.36], [-12.031, -8.391, 23.36], [-3.929, -11.198, 23.36], [-2.984, -13.069, 25.398], [-3.794, -15.876, 25.398], [-4.064, -6.52, 25.398], [-4.874, -9.327, 25.398], [-5.684, -12.134, 25.398], [-6.495, -14.94, 25.398], [-7.575, -8.391, 25.398], [-8.385, -11.198, 25.398], [-9.195, -14.005, 25.398], [-10.276, -7.456, 25.398], [-11.086, -10.262, 25.398]]}, "work_of_adhesion_is_capped": "The calculated work to part is larger than the metal's own work of cohesion, so the work of adhesion is the latter. The work to part is the interface's, and a margin of under about 0.1 J/m² doesn't settle which would break first.", "run_times": ["search of a film's placings with PET-MAD (140 atoms): 86 s on 16 vCPUs (AMD EPYC).", "r²SCAN+rVV10 relaxation of a slab, 5 runs (44 to 140 atoms): 36 to 402 s each on 16 vCPUs (AMD EPYC, Intel Xeon)."]}